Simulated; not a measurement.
{"formula": "HgSnTeO6", "space_group": "P-31c", "property": "effective masses", "method": {"name": "r²SCAN without spin–orbit coupling or phonons, as the bare bands' conductivity masses, averaged over each edge's carriers at 300 K", "program": "The DFT code and BoltzTraP2 26.3.1"}, "notes": ["A carrier's mass is the harmonic mean over directions.", "The distance to the next band is the least at one k-point, among the states within 0.1 eV of the edge.", "Spin–orbit coupling on its heavy atoms can change the masses markedly.", "Coordinates of k are in the reciprocal axes of the conventional cell.", "The remaining notes are on the crystal's structure and ground state.", "The gap of an oxide of Zn, Cd, In or tetravalent Sn in r²SCAN is often half the real one."], "caution": "Some of these results are doubtful; see the notes after them.", "structure": {"cell": {"a": 5.325, "c": 9.772}, "sites": [["Hg", "2b", 0, 0, 0], ["Sn", "2c", "1/3", "2/3", 0.25], ["Te", "2d", "2/3", "1/3", 0.25], ["O", "12i", 0.0184, 0.3792, 0.6395]], "relaxed_in": "r²SCAN", "starting_structure": "a calculated one from the Alexandria database"}, "values": {"electron_mass_mₑ": 0.22, "electron_masses_by_direction_mₑ": {"in the ab plane": 0.22, "along c": 0.23}, "electron_density_of_states_mass_mₑ": 0.22, "effective_density_of_conduction_states_at_300_K_per_cm3": 2.5e+18, "conduction_bottom_at": "Γ", "distance_to_the_next_conduction_band_eV": 2.34, "hole_mass_mₑ": 1.4, "hole_masses_by_direction_mₑ": {"in the ab plane": 1.6, "along c": 1.1}, "hole_density_of_states_mass_mₑ": 7.6, "effective_density_of_valence_states_at_300_K_per_cm3": 5.3e+20, "valence_top_at": "near k = (0.31, 0.3, 0.32)", "distance_to_the_next_valence_band_eV": 0.0}, "ground_state": {"method": "r²SCAN", "program": "dft", "energy_above_hull_meV_per_atom": 11, "magnetic_order": "none"}, "notes_on_the_results": {"notes": ["The gap of these bands, 1.08 eV, is well under HSE06's with spin–orbit coupling, 2.00, so a light band's mass is probably too light."], "on_the_method": {"known_error": "These bands' gap is far from HSE06's, which our tests don't cover, and a light band's mass can then be off by a factor of two or more."}}, "run_times": {"this_property": ["r²SCAN single point with band energies, 3 runs (18 atoms, 48 k-points): from 5 s (bands at 17 k-points) to 13 s (bands at 40 k-points) on 4 vCPUs (AMD EPYC), summing to 25 s.", "r²SCAN single point with band energies, 4 runs (18 atoms, 48 k-points): from 14 s to 29 s (both of those: bands at 320 k-points) on 16 vCPUs (AMD EPYC), summing to 82 s.", "BoltzTraP2, band interpolation and Boltzmann transport (18 atoms, 5 bands, 542 irreducible k-points): 39 s on 4 vCPUs (AMD EPYC).", "Together these used 26 vCPU-minutes."]}}